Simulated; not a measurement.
{"formula": "Ni2HfAl", "space_group": "Fm-3m", "property": "relaxed structure and ground state", "method": {"name": "r²SCAN", "program": "VASP 6.6.1", "in_general": "The crystal is relaxed with density functional theory in VASP, a plane-wave PAW code, using r²SCAN, a meta-GGA functional, with spin. DFT starts from a learned potential's guess (PET-MAD or PET-OMat) where that lies near the starting structure, and from the starting structure too where the guess goes far. A few collinear magnetic orders are tried wherever a moment survives, and the relaxation keeps the starting symmetry unless such an order lowers it. All this is at 0 K, for perfectly ordered crystals, without zero-point energy, spin–orbit coupling, a Hubbard U or long-range dispersion forces. VASP gives the energies, forces and stresses, and our own optimiser moves the atoms and the cell, with the stress corrected for the finite cutoff.", "caveats": ["In tests, the formation energies of hafnium's oxides and nitrides differed by up to 0.07 eV per atom between programs that used the same functional."]}, "values": {"volume_Å3_per_atom": 13.73, "density_g_per_cm3": 9.76, "formation_energy_eV_per_atom": -0.645, "cohesive_energy_eV_per_atom": 5.47, "band_gap_eV": 0.0, "magnetic_order": "none"}, "structure": {"cell": {"a": 6.034}, "sites": [["Ni", "8c", 0.25, 0.25, 0.25], ["Hf", "4a", 0, 0, 0], ["Al", "4b", 0.5, 0.5, 0.5]], "relaxed_in": "r²SCAN", "starting_structure": "a calculated one from the Materials Project", "before_relaxation": {"space_group": "Fm-3m", "cell": {"a": 6.03}, "sites": [["Ni", "8c", 0.25, 0.25, 0.25], ["Hf", "4a", 0, 0, 0], ["Al", "4b", 0.5, 0.5, 0.5]]}}, "notes_on_the_results": {"notes": ["Relaxed Ni₂HfAl: space group Fm-3m, 4 atoms in the primitive cell, 13.73 Å³ per atom, 9.76 g/cm³", "Neighbours: Ni has 4 Hf at 2.61 Å, 4 Al at 2.61 Å and 6 Ni at 3.02 Å. Hf has 8 Ni at 2.61 Å and 6 Al at 3.02 Å. Al has 8 Ni at 2.61 Å and 6 Hf at 3.02 Å.", "Formation energy: −0.645 eV per atom, from ferromagnetic fcc Ni (space group Fm-3m), hcp Hf (space group P6_3/mmc) and fcc Al (space group Fm-3m).", "Cohesive energy: 5.47 eV per atom, from free atoms. The elements' own are Ni 4.63, Hf 6.43, Al 3.60. These all leave out spin–orbit coupling, which usually lowers a free atom's energy more than a bound one's, and so would probably lower the crystal's cohesive energy.", "Magnetism: no moments. No lower state came from starting with parallel or opposed spins.", "Band gap (r²SCAN): none, so it is a metal. The density of states at the Fermi level, averaged over about 0.1 eV, is 0.66 per eV per atom."]}, "run_times": {"this_calculation": ["VASP, r²SCAN single point, 11 runs (light settings): from 35 s (4 atoms, 432 k-points) to 9.6 min (8 atoms, 216 k-points, spin-polarised) on 4 vCPUs (AMD EPYC), summing to 33 min.", "The learned potential PET-OMat, finite-difference Hessian to precondition DFT's relaxation, 2 runs (4 atoms): 9 to 14 s each on 4 vCPUs.", "VASP, r²SCAN relaxation, 2 runs (4 atoms): 1.9 min (7×7×7 k-mesh, 2 steps) and 2.4 min (2,000 k-points, 1 step) on 4 vCPUs (AMD EPYC).", "VASP, r²SCAN single point with band energies (4 atoms, 9×9×9 k-mesh, bands at 83 k-points): 2.0 min on 4 vCPUs (AMD EPYC).", "Together these used 2.6 vCPU-hours."]}}